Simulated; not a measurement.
{"material": "amorphous HfO₂ on GaN", "family": "amorphous insulators on GaN and silicon carbide", "design": {"channel": "GaN", "host": "Hf", "guest": null, "share": 0.5, "nitrogen": 0}, "what": "band alignment of amorphous HfO₂ on GaN(0001)", "method": "The line-up is the mean of 10 stacks in r²SCAN, and the insulator's edges are the median of 6 vibrating cells in dielectric-dependent PBE0. All were quenched with the learned potential PET-MAD. The channel's edges are HSE06's, with spin–orbit coupling. The code is our DFT code, but for the channel's lattice and spin–orbit shift and the permittivity, which are VASP's. The interfaces are abrupt, with no interlayer. A stack has a gap if r²SCAN gives it over 0.3 eV at its one k-point. The others are averaged in, and the barriers are unsound if they are the majority. The optical permittivity is from r²SCAN in VASP.", "check_against_measurements": {"summary": "Barriers for holes were compared with 18 photoemission values from three groups, mostly of simple oxides on GaN. A change of insulator within one group's values was 0.63 eV off, against 1.03 eV for predicting no change, but among the metal oxides alone it was hardly better than predicting no change. Barriers for electrons failed the same check (1.6 eV off, no better than no change), and oxynitrides, the interface's own dipole and the other properties are unchecked.", "properties": {"barrier for holes": {"bar": "missed, with an error in a change of 0.63 eV, where 0.5 was allowed and predicting no change gives 1.03", "least_change_taken_as_resolved": "0.65 eV"}}, "failed": {"barrier for electrons": "an error in a change of 1.63 eV, against a bar of 0.50 and 1.60 for predicting no change"}}, "caveats": ["The hybrid's gaps of these glasses can miss those of real films by about 2 eV either way. Silica's is 9.9 eV against a measured 8.9 (Afanas'ev and Stesmans, 2000), and MgO's barriers on GaN are 2.3 eV for holes and 0.1 for electrons, against a measured 1.2 and 2.8 (Supardan and colleagues, 2019)."], "caution": "Some of these results are doubtful; see the notes after them.", "against_photoemission": "In this design's mean, the barrier for holes is 0.26 eV above the median of 2 series of measurements (whose values span 1.3 eV).", "percent_of_stacks_with_a_gap": 100.0, "channel_gap_ev": 3.154, "values": {"electron_barrier_ev": 2.057, "hole_barrier_ev": 1.025, "insulator_gap_ev": 6.236, "density_g_cm3": 8.912, "optical_permittivity": 4.128}, "standard_errors_of_sampling": {"electron_barrier_ev": 0.103, "hole_barrier_ev": 0.123, "insulator_gap_ev": 0.142, "density_g_cm3": 0.178, "optical_permittivity": 0.071}, "definitions": "The barrier for holes is the channel's valence edge less the insulator's, and that for electrons is the insulator's conduction edge less the channel's. By our own rule, the glass's valence edge passes over one filled level for every 20 anions, which in oxides usually puts it 0.2 to 0.7 eV under the highest, and with nitrogen can put it further. Its conduction edge passes over up to as many empty levels that are spread over fewer than ten atoms.", "notes_on_the_results": {"known_limit": "Against 12 measured cases on GaN and SiC, ten of this method's conduction edges were within about 0.8 eV, as often high as low. MgO's was about 3 eV too low, and that of an oxide of Al and Ti 1.5 eV too high. So a change in the barrier for electrons between insulators was no better than predicting none. "}, "run_times": ["r²SCAN and HSE06 on the channel's crystal in our DFT code (4 atoms): 11 s on 16 vCPUs (Intel Xeon).", "melt, quench and vibrations of the glass with PET-MAD, 6 runs (99 atoms): 858 to 1,550 s each on 4 vCPUs (AMD EPYC, Intel Xeon).", "r²SCAN relaxation of the glass in our DFT code, 6 runs (99 atoms): 121 to 575 s each on 16 vCPUs (AMD EPYC, Intel Xeon).", "levels of the glass in our DFT code, once with HSE06 and twice with dielectric-dependent PBE0, 6 runs (99 atoms): 457 to 883 s each on 16 vCPUs (AMD EPYC, Intel Xeon).", "melt and quench of the insulator on the channel with PET-MAD, 10 runs (282 atoms): 801 to 1,648 s each on 16 vCPUs (AMD EPYC, Intel Xeon).", "r²SCAN relaxation of the stack in our DFT code, 10 runs (372 atoms): 366 to 898 s each on 16 vCPUs (AMD EPYC, Intel Xeon)."]}